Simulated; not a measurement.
{"formula": "TlHgRhF6", "space_group": "P312", "property": "electric field gradients and quadrupole couplings", "method": {"name": "r²SCAN", "program": "dft", "known_error": "These runs use's own PAW data, which differ from the ground state's."}, "notes": ["The gradients are for atoms at rest. Vzz is the tensor's principal value of largest size. A coupling is the size of eQVzz/h, for the isotope's tabulated quadrupole moment Q (Stone, IAEA, INDC(NDS)-0833, 2021).", "Spin–orbit coupling is left out, which can move the gradients at and beside Tl and Hg. In our tests it moved some heavy elements' by next to nothing, and Bi's in Bi₂Se₃ by over half.", "We haven't compared a gradient at Tl and Hg with measurement, so the known error doesn't cover it.", "The remaining notes are on the crystal's structure and ground state.", "In our tests on compounds of Rh, Ir, Pd, Pt or Au with oxygen or a halogen, the gap in r²SCAN was typically 30 to 50% narrower than HSE06's, which may itself be too wide.", "With spin–orbit coupling a gap in r²SCAN is usually too narrow, so it needn't be nearer the real one than the gap without."], "caution": "Some of these results are doubtful; see the notes after them.", "structure": {"cell": {"a": 5.845, "c": 5.591}, "sites": [["Tl", "1a", 0, 0, 0], ["Hg", "1d", "1/3", "2/3", 0.5], ["Rh", "1f", "2/3", "1/3", 0.5], ["F", "6l", 0.3884, 0.0447, 0.6932]], "relaxed_in": "r²SCAN", "starting_structure": "a calculated one from the Alexandria database"}, "values": {"sites": {"Tl": {"Vzz_1e21_V_per_m2": -3.78, "asymmetry": 0.0}, "Hg": {"Vzz_1e21_V_per_m2": 16.3, "asymmetry": 0.0, "Vzz_axis": "along c", "isotope": "201Hg", "quadrupole_coupling_size_MHz": 152, "highest_NQR_line_MHz": 76.1}, "Rh": {"Vzz_1e21_V_per_m2": -2.65, "asymmetry": 0.0}, "F": {"Vzz_1e21_V_per_m2": 12.3, "asymmetry": 0.85}}}, "ground_state": {"method": "r²SCAN", "program": "dft", "energy_above_hull_meV_per_atom": 18, "magnetic_order": "none"}, "notes_on_the_results": {"notes": ["Where the asymmetry is near 1, Vzz's sign and axis say little."]}, "run_times": {"this_property": ["r²SCAN single point with electric field gradients (9 atoms, 7×7×7 k-mesh): 38 s on 4 vCPUs (Intel Xeon)."]}}